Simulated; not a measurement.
{"material": "amorphous Ge₅Te₇₅Se₂₀", "nominal_atomic_percent": {"Ge": 5.0, "Se": 20.0, "Te": 75.0}, "how_its_cells_were_made": "A learned potential (a NEP) cooled 6 melts of about 100 atoms (starting temperature 1200 K) at 0.7 K/ps, under 0.3 GPa, and another, PET-MAD, annealed them. VASP, in r²SCAN+rVV10 without spin, then relaxed each glass's atoms and volume at 0 K. The melts were cooled under a load, which was chosen to bring six trial glasses near their measured densities. So fast a quench leaves more disorder than a real glass has, and the composition may really crystallise or unmix.", "cell": "Number 4 of 6. One cell's values scatter about the glass's.", "atoms_in_the_cell": {"Ge": 5, "Se": 20, "Te": 75}, "structure": {"method": "A learned potential's quench, last relaxed in r²SCAN+rVV10 by our DFT code.", "cubic_cell_side_angstrom": 15.218, "positions_angstrom": {"Ge": [[2.64, 0.51, 4.38], [1.12, 10.99, 3.65], [3.02, 2.17, 1.83], [5.47, 1.65, 12.41], [2.33, 0.98, 10.77]], "Se": [[1.73, 1.14, 8.49], [3.12, 8.98, 8.45], [10.75, 12.35, 13.52], [0.54, 10.25, 5.85], [2.37, 12.29, 0.52], [4.77, 3.67, 2.35], [0.0, 4.11, 1.22], [6.42, 3.08, 14.08], [3.65, 2.91, 11.43], [3.76, 14.29, 10.85], [4.24, 1.52, 5.91], [1.25, 2.24, 3.5], [13.94, 12.61, 0.26], [0.11, 13.19, 3.51], [2.34, 2.48, 14.85], [3.67, 15.11, 2.33], [9.48, 0.88, 14.13], [4.46, 9.38, 4.84], [13.99, 1.63, 5.93], [5.2, 7.38, 14.62]], "Te": [[0.69, 13.19, 12.83], [0.15, 3.72, 11.32], [10.76, 8.56, 11.53], [1.19, 13.99, 5.66], [12.09, 9.36, 5.0], [0.09, 9.72, 13.3], [3.64, 4.93, 14.66], [2.1, 6.57, 11.06], [12.4, 8.39, 15.03], [8.55, 14.5, 12.29], [15.01, 9.25, 2.2], [3.89, 5.46, 7.93], [10.4, 4.29, 14.25], [8.89, 7.41, 9.75], [12.72, 5.68, 13.75], [8.37, 11.89, 9.98], [10.66, 11.76, 4.75], [2.46, 9.99, 14.77], [13.86, 2.01, 0.26], [10.93, 8.54, 7.44], [7.49, 1.38, 0.45], [5.79, 11.41, 8.93], [6.14, 11.88, 13.96], [11.66, 2.21, 6.53], [4.32, 14.7, 13.3], [11.68, 0.27, 3.73], [6.19, 5.28, 5.15], [6.79, 8.75, 11.04], [2.53, 11.11, 7.23], [1.17, 6.72, 5.49], [6.65, 7.47, 6.99], [5.62, 3.62, 9.03], [5.26, 13.9, 7.86], [8.78, 8.45, 5.56], [8.91, 12.53, 1.36], [2.03, 6.91, 2.68], [10.08, 3.21, 10.06], [0.15, 6.21, 8.29], [13.93, 8.5, 8.61], [5.52, 6.54, 12.29], [7.3, 1.1, 10.6], [10.26, 7.57, 1.43], [13.15, 10.92, 10.54], [11.64, 2.32, 1.78], [8.14, 1.39, 6.27], [5.67, 13.35, 5.16], [10.6, 4.31, 4.77], [8.67, 6.4, 14.74], [11.39, 13.19, 7.05], [13.03, 0.51, 9.49], [11.36, 12.93, 11.1], [3.62, 11.06, 2.88], [13.53, 5.7, 2.16], [7.85, 9.88, 14.88], [4.2, 10.61, 12.47], [7.6, 11.44, 5.45], [1.5, 6.52, 13.79], [9.05, 14.68, 3.23], [7.95, 3.92, 7.36], [13.13, 5.57, 4.89], [7.36, 10.46, 2.45], [8.99, 13.95, 8.1], [4.72, 7.45, 3.19], [1.62, 9.38, 10.74], [14.8, 2.74, 8.77], [12.06, 4.37, 8.5], [0.32, 12.4, 10.22], [0.31, 0.76, 12.39], [11.95, 14.13, 14.98], [7.99, 5.5, 3.16], [2.4, 4.22, 5.78], [11.91, 1.77, 11.6], [12.93, 6.92, 11.06], [12.7, 10.86, 1.73], [6.07, 2.14, 4.18]]}}, "density": {"method": "The volume that VASP's r²SCAN+rVV10 gave after the learned potential's quench.", "known_error": "It was about 4% under the measured density in 32 chalcogenide glasses and films.", "g_per_cm3": 5.42}, "thermal_conductivity": {"method": "Calculated by the harmonic theory of Allen and Feldman, in r²SCAN+rVV10 without spin, by our plane-wave PAW DFT code. That relaxed the cell's atoms again at its volume, to 0.003 eV/Å, and found its force constants by perturbation theory, at 300 eV and Γ. They were interpolated to 4×4×4 wavevectors. The long-ranged forces of the Born charges are left out in this cell, and the levels there are smeared by 0.05 eV. A mode's diffusivity sums its couplings to the others by the heat flux, and we gave that sum's delta function a Gaussian's standard deviation of 0.26 meV, which is four spacings of the lower half of the modes. The modes have Bose–Einstein statistics, and the structure is frozen at every temperature. Anharmonicity, the long free paths of sound waves, any electrons' heat and a film's interfaces are left out.", "known_error": "It usually reads low, and it failed its check on changes. For about 35 chalcogenide glasses and films at room temperature, it gave a median of about 0.75 of the measured value, and 0.6 to 1.15 for eight in ten. Most bulk selenides read about 0.7, as did Ge₂Sb₂Te₅, the best-measured film, while one laboratory's films and two Te-rich glasses mostly read high. It followed the changes among bulk Ge–Ga–Se glasses, but among like tellurides it did worse than assuming none. Other temperatures are unchecked, and many such glasses soften or crystallise below 600 K.", "at_300_k_w_per_m_k": 0.125, "along_x_y_and_z_at_300_k_w_per_m_k": [0.128, 0.118, 0.129], "by_temperature_w_per_m_k": {"100 K": 0.119, "150 K": 0.123, "200 K": 0.124, "250 K": 0.125, "300 K": 0.125, "400 K": 0.125, "500 K": 0.126, "600 K": 0.126}, "notes_on_the_results": {"cautions": ["Its response to a field was very uneven, or off by over 10% by the program's estimate, so it was run again without the field."]}}, "run_times": ["r²SCAN+rVV10 relaxation, perturbation theory with a field and Allen–Feldman sums in our DFT code (100 atoms): 3,498 s on 16 vCPUs (AMD EPYC).", "r²SCAN+rVV10 relaxation, perturbation theory and Allen–Feldman sums in our DFT code (100 atoms): 3,639 s on 16 vCPUs (AMD EPYC)."]}